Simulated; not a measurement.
{"series": "on bare monoclinic HfO₂(-111): a precursor of Hf dissociates at its bond to NMe₂", "what_changes": "the rest of the precursor", "about": "These values are gathered from the members' own records, and the series may have further members that aren't given here. A pair of members is compared in the methods that have both. The methods disagree on it if two put it in opposite orders, each by more than any stated margin, and it's otherwise too close to tell if one is within that margin. Signs are counted likewise. A percentage is null where the mean size is within the margin. Agreement between methods doesn't show that they're right.", "quantities": [{"quantity": "the adsorption energy, in eV", "methods_and_checks": ["Plane-wave PAW DFT on slabs in the DFT code, with no zero-point terms. A learned potential proposed the structures, r²SCAN+rVV10 converged them, and any other method is a single point on those. This sort of step missed our check against measurements. Against 2 measured activation energies of water's and methanol's sticking on Si(001), with zero-point terms added, r²SCAN+rVV10 was off by 0.45 eV on average (123% of their mean size), and too low in each. On the same structures the error was 0.27 eV (74%) in HSE06-D3(BJ), 0.33 eV (92%) in rev-vdW-DF2, 0.15 eV (40%) in RPBE. An apparent activation energy of sticking is only a rough measure of the saddle's energy from the gas. No precursor was checked. RPBE has no dispersion term, so can put a state that dispersion binds, as it does a large adsorbed molecule, far too high. The methods' agreement is therefore also counted without it."], "members": [{"member": "Hf(NMe₂)₄", "note": "Its own record lists a doubt. Its path starts with one bond already parted, for which no saddle was located.", "r²SCAN+rVV10": -3.91, "HSE06-D3(BJ)": -4.05, "rev-vdW-DF2": -3.16, "RPBE": -0.06, "ωB97M-V": -4.24}, {"member": "HfCp(NMe₂)₃", "note": "Its own record lists a doubt. Its path starts with one bond already parted, for which no saddle was located.", "r²SCAN+rVV10": -3.05, "HSE06-D3(BJ)": -3.21, "rev-vdW-DF2": -2.34, "RPBE": 0.98, "ωB97M-V": -3.44}], "agreement": {"margin": 0.03, "all methods but RPBE": {"on_each_member's_sign": {"agree": 2, "disagree": 0}, "on_each_pair's_order": {"agree": 1, "disagree": 0}}, "all methods": {"on_each_member's_sign": {"agree": 1, "disagree": 1}, "on_each_pair's_order": {"agree": 1, "disagree": 0}}, "HSE06-D3(BJ) against r²SCAN+rVV10": {"on_each_member's_sign": {"agree": 2, "disagree": 0}, "on_each_pair's_order": {"agree": 1, "disagree": 0}, "mean_difference": -0.15, "mean_absolute_difference_as_percent_of_the_mean_size": 4.3, "mean_absolute_difference_in_changes_between_members_as_percent_of_their_mean_size": 2.3}, "rev-vdW-DF2 against r²SCAN+rVV10": {"on_each_member's_sign": {"agree": 2, "disagree": 0}, "on_each_pair's_order": {"agree": 1, "disagree": 0}, "mean_difference": 0.73, "mean_absolute_difference_as_percent_of_the_mean_size": 21.0, "mean_absolute_difference_in_changes_between_members_as_percent_of_their_mean_size": 4.7}, "ωB97M-V against r²SCAN+rVV10": {"on_each_member's_sign": {"agree": 2, "disagree": 0}, "on_each_pair's_order": {"agree": 1, "disagree": 0}, "mean_difference": -0.36, "mean_absolute_difference_as_percent_of_the_mean_size": 10.3, "mean_absolute_difference_in_changes_between_members_as_percent_of_their_mean_size": 7.0}, "RPBE against r²SCAN+rVV10": {"on_each_member's_sign": {"agree": 1, "disagree": 1}, "on_each_pair's_order": {"agree": 1, "disagree": 0}, "mean_difference": 3.94, "mean_absolute_difference_as_percent_of_the_mean_size": 113.2, "mean_absolute_difference_in_changes_between_members_as_percent_of_their_mean_size": 20.9}}}, {"quantity": "the reaction energy, in eV", "methods_and_checks": ["Plane-wave PAW DFT on slabs in the DFT code, with no zero-point terms. A learned potential proposed the structures, r²SCAN+rVV10 converged them, and any other method is a single point on those. This sort of step missed our check against measurements. Against 2 measured activation energies of water's and methanol's sticking on Si(001), with zero-point terms added, r²SCAN+rVV10 was off by 0.45 eV on average (123% of their mean size), and too low in each. On the same structures the error was 0.27 eV (74%) in HSE06-D3(BJ), 0.33 eV (92%) in rev-vdW-DF2, 0.15 eV (40%) in RPBE. An apparent activation energy of sticking is only a rough measure of the saddle's energy from the gas. No precursor was checked. RPBE has no dispersion term, so can put a state that dispersion binds, as it does a large adsorbed molecule, far too high. The methods' agreement is therefore also counted without it."], "members": [{"member": "Hf(NMe₂)₄", "note": "Its own record lists a doubt.", "r²SCAN+rVV10": -4.19, "HSE06-D3(BJ)": -4.4, "rev-vdW-DF2": -3.45, "RPBE": -0.43, "ωB97M-V": -4.45}, {"member": "HfCp(NMe₂)₃", "note": "Its own record lists a doubt.", "r²SCAN+rVV10": -3.9, "HSE06-D3(BJ)": -4.19, "rev-vdW-DF2": -3.19, "RPBE": -0.04, "ωB97M-V": -4.24}], "agreement": {"margin": 0.03, "all methods but RPBE": {"on_each_member's_sign": {"agree": 2, "disagree": 0}, "on_each_pair's_order": {"agree": 1, "disagree": 0}}, "all methods": {"on_each_member's_sign": {"agree": 2, "disagree": 0}, "on_each_pair's_order": {"agree": 1, "disagree": 0}}, "HSE06-D3(BJ) against r²SCAN+rVV10": {"on_each_member's_sign": {"agree": 2, "disagree": 0}, "on_each_pair's_order": {"agree": 1, "disagree": 0}, "mean_difference": -0.25, "mean_absolute_difference_as_percent_of_the_mean_size": 6.2, "mean_absolute_difference_in_changes_between_members_as_percent_of_their_mean_size": 27.6}, "rev-vdW-DF2 against r²SCAN+rVV10": {"on_each_member's_sign": {"agree": 2, "disagree": 0}, "on_each_pair's_order": {"agree": 1, "disagree": 0}, "mean_difference": 0.725, "mean_absolute_difference_as_percent_of_the_mean_size": 17.9, "mean_absolute_difference_in_changes_between_members_as_percent_of_their_mean_size": 10.3}, "ωB97M-V against r²SCAN+rVV10": {"on_each_member's_sign": {"agree": 2, "disagree": 0}, "on_each_pair's_order": {"agree": 1, "disagree": 0}, "mean_difference": -0.3, "mean_absolute_difference_as_percent_of_the_mean_size": 7.4, "mean_absolute_difference_in_changes_between_members_as_percent_of_their_mean_size": 27.6}, "RPBE against r²SCAN+rVV10": {"on_each_member's_sign": {"agree": 2, "disagree": 0}, "on_each_pair's_order": {"agree": 1, "disagree": 0}, "mean_difference": 3.81, "mean_absolute_difference_as_percent_of_the_mean_size": 94.2, "mean_absolute_difference_in_changes_between_members_as_percent_of_their_mean_size": 34.5}}}]}